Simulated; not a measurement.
{"formula": "ZrZnGe", "space_group": "Pnma", "property": "Bader charges", "method": {"name": "r²SCAN, with Bader's analysis of the density", "program": "our DFT code", "known_error": "In our tests on over 100 crystals, our DFT code's and VASP's mean charges of an element differed by 0.01 e in the median, and by about 0.3 e at most, in perchlorates, where our DFT code's match a calculation with all the electrons."}, "notes": ["A Bader charge is not an oxidation state: in a salt it's usually smaller, and in an alloy it also counts how the atoms share the space.", "Our own script averages the atoms' charges, and gives any maximum of the density on a bond between two like atoms of a non-metal or metalloid to those atoms.", "Electrons between the atoms, as in an electride, count as an atom's unless the density has a maximum there."], "values": {"mean_charges_e": {"Zr": 1.34, "Zn": -0.18, "Ge": -1.15}, "mean_basin_volumes_Å3": {"Zr": 15.6, "Zn": 14.9, "Ge": 20.7}}, "structure": {"cell": {"a": 6.593, "b": 3.934, "c": 7.904}, "sites": [["Zr", "4c", 0.0114, 0.25, 0.1741], ["Zn", "4c", 0.1756, 0.25, 0.5825], ["Ge", "4c", 0.2852, 0.25, 0.8891]], "relaxed_in": "r²SCAN", "starting_structure": "a calculated one from the Alexandria database"}, "ground_state": {"method": "r²SCAN", "program": "our DFT code", "energy_above_hull_meV_per_atom": 24, "magnetic_order": "none"}, "notes_on_the_results": {"notes": ["The remaining notes are on the crystal's structure and ground state.", "The crystal lies 24 meV per atom above another structure of this formula, one built by analogy with a form of HfCuGe, in space group I4/mmm."]}, "run_times": {"this_property": ["Our DFT code, r²SCAN single point with Bader charges (12 atoms, 420 k-points): 68 s on 4 vCPUs (Intel Xeon)."]}}